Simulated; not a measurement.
{"formula": "CsBr2", "space_group": "I4/mmm", "property": "spin–orbit splittings at the band edges", "method": {"name": "r²SCAN with spin–orbit coupling", "program": "dft", "known_error": "In our tests on 11 semiconductors with no atom heavier than tellurium, r²SCAN's split-off energies were typically 5% under the measured ones (in Carrier and Wei, arXiv:cond-mat/0403409), while its gaps are usually too narrow, and its spin splittings have had only one test against measurement (Sakano et al., arXiv:1205.3005)."}, "notes": ["The bands, and so the gap, were made self-consistent with spin–orbit coupling, with no atom moved.", "The crystal has an inversion, which with time reversal keeps every level twofold, so no band's spins are split.", "Coordinates of k are in the reciprocal axes of the conventional cell.", "The remaining notes are on the crystal's structure and ground state.", "The gap of a halide in r²SCAN+rVV10 is typically 25 to 35% too narrow, by our tests."], "structure": {"cell": {"a": 4.834, "c": 21.786}, "sites": [["Cs", "4e", 0, 0, 0.1435], ["Br", "4e", 0, 0, 0.3086], ["Br", "4e", 0, 0, 0.4425]], "relaxed_in": "r²SCAN+rVV10", "starting_structure": "a calculated one from the Alexandria database"}, "values": {"r²SCAN_gap_without_the_coupling_eV": 2.11, "r²SCAN_gap_with_the_coupling_eV": 2.05, "valence_top_at": "zone-boundary point k = (0, 0, 1)", "conduction_bottom_at": "zone-boundary point k = (0, 0, 1)", "valence_spin_splitting_meV": 0, "valence_spin_splitting_coefficient_α_eV_Å": 0, "conduction_spin_splitting_meV": 0, "conduction_spin_splitting_coefficient_α_eV_Å": 0}, "ground_state": {"method": "r²SCAN+rVV10", "program": "dft", "energy_above_hull_meV_per_atom": 30, "magnetic_order": "none"}, "notes_on_the_results": {"notes": ["Without the coupling, neither edge is a threefold level that lies clear of the other bands, so no split-off energy is given.", "The remaining notes are on the crystal's structure and ground state.", "The crystal's relaxation began in space group P-1 with 6 atoms in the primitive cell, and ended within 0.03 Å of the higher symmetry of space group I4/mmm."]}, "run_times": {"this_property": ["r²SCAN single point, 2 runs (6 atoms): 11 s (50 k-points) and 20 s (168 k-points) on 4 vCPUs (Intel Xeon).", "r²SCAN single point with band energies (6 atoms, 50 k-points, bands at 133 k-points): 4 s on 16 vCPUs (AMD EPYC).", "r²SCAN single point with band energies (6 atoms, 50 k-points, bands at 22 k-points): 11 s on 4 vCPUs (Intel Xeon).", "r²SCAN+SOC single point with band energies (6 atoms, 50 k-points, with a search for the band edges over many further k-points): 5 s on 16 vCPUs (AMD EPYC).", "Together these used 5.2 vCPU-minutes."]}}